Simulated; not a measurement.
{"material": "amorphous SiO₂/largely crystalline HfO₂ with an oxide layer of 50% Ba and 50% Ca", "family": "dipole layers between amorphous silica and largely crystalline hafnia", "design": {"dopant": "Ca", "codopant": "Ba", "share": 50}, "added_cations_1e14_per_cm2": {"Ba": 3.63, "Ca": 3.63}, "method": "Learned potentials made this structure. NEP89 quenched the two films, and PET-MAD relaxed them, and then, with every mass set to 25 u, melted the middle of the stack at 5000 K, held it at 3200 K for 4.5 ps, cooled it to 1400 K in 9 ps and then to 100 K, and relaxed it. r²SCAN at 500 eV (PAW, Γ point, dipole correction) then relaxed it for up to 12 steps, towards 0.12 eV/Å. Atoms tagged 0 stayed where the potentials put them, and those tagged 2 moved as one body. The undoped stacks' and crystalline oxides' values were calculated beforehand in the DFT code, with the same PAW files. A threshold shift is the vacuum step of a blank, which is the same stack with a layer of HfO₂, less this stack's.", "check_against_measurements": "This method missed its check: for six elements, differences between mean shifts were 0.32 V off, where 0.25 was allowed and predicting no change gives 0.44. That supports a large change's direction, and not its size. The other quantities are unchecked. No measured shift was compared for Ba. No measured shift was compared for Ca.", "limits": "There is no silicon channel, gate metal or fixed charge, and the layer was put at the interface by hand. The potentials have no explicit long-range electrostatics. PET-MAD's energies favour large dipoles more than r²SCAN's do, so it probably exaggerates differences between layers. The slab's free faces can set its gap. The melt's height is fixed by an assumed volume for each oxide, which the added thickness mostly repeats.", "note": "This is one small glass. Its step scatters from glass to glass by 0.6 to 1.2 V, depending on the layer, so only the mean of many is a prediction. A state's shares are as the DFT code divides it among the atoms, and another division would give other shares.", "zero_of_the_shifts": "The blank only adds HfO₂ to HfO₂, which should shift nothing, yet its vacuum step lies 0.26 ± 0.05 V from that of the stack with no layer, for an unknown cause. So the zero of these shifts is unsure by about that much, and those from the blank were mostly more negative than the measured ones.", "threshold_shift_of_all_cells_V": {"mean": -1.093, "standard_error": 0.077, "cells": 128, "mean_from_the_stack_with_no_layer": -0.828}, "r2SCAN": {"vacuum_step_hafnia_less_silica_eV": -0.674, "slab_gap_eV": 4.308, "highest_filled_state_shares": {"Si": 0.0, "O": 0.92, "Hf": 0.03, "Ca": 0.04, "Ba": 0.01}, "lowest_empty_state_shares": {"Si": 0.05, "O": 0.49, "Hf": 0.42, "Ca": 0.01, "Ba": 0.03}, "threshold_shift_V": -0.744, "largest_force_left_eV_per_angstrom": 0.891, "dopants": {"Ba": {"effective_coordination_number": 6.13, "oxygen_bond_angstrom": 2.759, "share_of_its_oxygens_on_Si": 0.68, "share_of_its_oxygens_on_Hf": 0.44}, "Ca": {"effective_coordination_number": 4.94, "oxygen_bond_angstrom": 2.331, "share_of_its_oxygens_on_Si": 0.62, "share_of_its_oxygens_on_Hf": 0.56}}, "Si_O_Si_bridges": 41, "oxygens_on_one_Si": 14, "O_O_bonds": 0}, "structure_from_the_learned_potentials": {"cell_angstrom": [10.5, 10.5, 29.0], "elements": "Si O O Si Si Si Si O O Si Si O Si O O O O O O Si O O Si O O O O Si O Si O Si O O O O O O Si O O O Si O Si O Si Si O Si O Si Si O O Si O O O O O O O Si O Si O O O O O O O O O Hf Hf Hf O O O Hf O Hf O Hf O Hf Hf Hf O O O Hf O O Hf Hf O O Hf Hf O O O Hf O O Hf O O Hf O O O O O Hf Hf O O Hf O O Hf O O Hf Hf O O O O O O O O O O O Hf O O O Ca Ba O O O O Ca Ca Ca Ba O O Ba O O Ba", "tags": "0001100000110101011101100110010111110111010011111000110111100100101010101212122222122221221121121121212111221112112121221122122221112112112111221111111111111111", "positions_angstrom": [[0.76, 0.581, 6.028], [4.452, 4.374, 8.194], [8.65, 3.185, 6.917], [3.537, 3.411, 12.72], [9.863, 3.544, 10.492], [4.683, 7.5, 6.727], [5.706, 1.906, 6.12], [0.191, 9.733, 6.734], [2.17, 0.05, 5.375], [8.631, 1.666, 6.328], [8.129, 7.564, 10.747], [7.635, 6.834, 12.066], [9.533, 9.768, 7.877], [2.498, 3.754, 13.951], [4.379, 6.017, 6.114], [9.096, 9.448, 13.923], [1.183, 1.844, 6.953], [1.796, 1.129, 10.442], [8.73, 3.814, 11.56], [6.596, 10.138, 10.677], [5.341, 3.475, 5.856], [5.68, 10.018, 9.316], [5.907, 4.217, 14.379], [3.704, 10.429, 7.63], [3.813, 7.754, 8.083], [4.217, 8.134, 13.474], [9.78, 7.476, 10.669], [9.352, 4.511, 7.52], [2.787, 3.875, 6.217], [1.383, 3.488, 15.21], [4.206, 8.718, 5.737], [10.155, 8.239, 14.251], [10.418, 10.085, 9.159], [0.821, 4.162, 10.912], [7.552, 3.979, 14.323], [5.846, 9.345, 11.918], [7.197, 1.58, 5.577], [4.196, 7.587, 10.744], [2.191, 4.36, 10.008], [7.901, 9.174, 10.519], [8.646, 0.603, 7.57], [3.418, 1.8, 12.51], [1.56, 3.396, 7.164], [2.054, 3.38, 8.71], [3.075, 7.381, 9.568], [2.473, 5.874, 9.536], [0.505, 8.349, 11.315], [3.206, 0.921, 11.168], [1.758, 8.191, 10.24], [7.62, 7.162, 7.876], [9.89, 1.242, 5.334], [4.726, 0.668, 8.66], [4.367, 8.658, 11.989], [5.099, 3.88, 12.918], [8.622, 8.436, 7.873], [0.314, 0.544, 10.361], [7.377, 6.815, 9.454], [4.181, 1.461, 9.966], [5.158, 3.256, 15.402], [9.582, 4.357, 9.117], [0.354, 4.46, 6.885], [0.172, 9.969, 11.575], [4.675, 0.869, 5.4], [4.265, 4.461, 6.569], [9.902, 1.881, 10.411], [3.661, 10.243, 6.005], [3.295, 4.013, 11.192], [8.454, 5.859, 7.292], [0.6, 8.715, 15.521], [5.608, 1.663, 7.737], [6.919, 1.138, 11.065], [6.298, 7.531, 6.989], [2.464, 5.206, 19.616], [6.657, 1.59, 23.663], [7.712, 8.567, 19.724], [5.219, 1.588, 22.138], [8.746, 3.44, 15.964], [10.475, 5.084, 22.133], [6.331, 10.337, 21.851], [9.102, 5.082, 23.602], [3.806, 6.844, 21.658], [10.469, 1.588, 22.134], [10.073, 3.428, 17.694], [5.217, 8.59, 22.143], [3.804, 10.342, 21.655], [7.804, 10.337, 23.235], [9.064, 3.328, 21.65], [3.603, 6.915, 19.481], [7.807, 6.836, 23.236], [7.808, 3.333, 23.233], [2.086, 10.481, 18.143], [6.6, 8.687, 16.029], [3.846, 8.594, 23.615], [1.004, 5.2, 18.228], [7.711, 5.044, 19.896], [9.057, 6.838, 21.651], [3.698, 10.164, 19.462], [8.672, 10.419, 19.501], [1.405, 8.589, 23.662], [10.27, 5.008, 19.925], [2.554, 6.838, 23.24], [8.839, 3.329, 19.489], [6.34, 3.336, 21.842], [10.271, 1.629, 19.825], [7.418, 10.234, 17.95], [3.675, 3.471, 19.57], [1.091, 3.336, 21.842], [6.663, 5.084, 23.663], [0.799, 1.555, 17.911], [2.036, 2.883, 18.656], [4.982, 5.18, 20.081], [2.556, 3.336, 23.237], [7.698, 1.729, 19.591], [2.388, 8.567, 19.776], [1.084, 6.838, 21.849], [4.963, 8.557, 19.971], [1.082, 10.339, 21.849], [8.81, 6.867, 19.549], [2.552, 10.339, 23.239], [9.098, 8.588, 23.606], [5.64, 5.751, 14.777], [6.299, 8.534, 17.969], [3.847, 1.589, 23.612], [3.813, 3.335, 21.654], [6.297, 5.199, 18.464], [6.332, 6.839, 21.852], [1.411, 5.086, 23.663], [10.468, 8.589, 22.135], [5.224, 5.086, 22.139], [10.238, 6.837, 18.065], [4.74, 3.891, 17.952], [10.24, 8.581, 19.983], [9.054, 10.339, 21.649], [1.756, 4.623, 16.332], [7.477, 6.759, 17.978], [6.658, 8.587, 23.666], [4.482, 1.563, 19.819], [4.916, 6.72, 17.913], [1.405, 1.592, 23.664], [8.432, 1.606, 15.74], [0.913, 8.589, 18.35], [1.358, 2.019, 15.933], [3.851, 5.087, 23.608], [9.098, 1.583, 23.608], [8.675, 9.824, 16.115], [5.908, 1.641, 17.244], [9.237, 6.953, 14.593], [3.347, 9.904, 11.649], [2.226, 6.988, 17.812], [10.066, 10.252, 17.923], [9.228, 5.399, 13.066], [3.964, 5.212, 16.214], [6.768, 7.634, 14.08], [8.56, 1.331, 12.948], [4.623, 9.802, 17.737], [7.536, 3.81, 17.571], [6.027, 3.878, 10.032], [0.627, 7.847, 12.88], [10.362, 3.792, 14.664], [3.11, 9.299, 15.425]]}, "structure_after_r2SCAN": {"cell_angstrom": [10.5, 10.5, 29.0], "elements": "Si O O Si Si Si Si O O Si Si O Si O O O O O O Si O O Si O O O O Si O Si O Si O O O O O O Si O O O Si O Si O Si Si O Si O Si Si O O Si O O O O O O O Si O Si O O O O O O O O O Hf Hf Hf O O O Hf O Hf O Hf O Hf Hf Hf O O O Hf O O Hf Hf O O Hf Hf O O O Hf O O Hf O O Hf O O O O O Hf Hf O O Hf O O Hf O O Hf Hf O O O O O O O O O O O Hf O O O Ca Ba O O O O Ca Ca Ca Ba O O Ba O O Ba", "tags": "0001100000110101011101100110010111110111010011111000110111100100101010101212122222122221221121121121212111221112112121221122122221112112112111221111111111111111", "positions_angstrom": [[0.76, 0.581, 6.028], [4.452, 4.374, 8.194], [8.65, 3.185, 6.917], [3.791, 3.639, 12.528], [9.938, 3.555, 10.465], [4.683, 7.5, 6.727], [5.706, 1.906, 6.12], [0.191, 9.733, 6.734], [2.17, 0.05, 5.375], [8.631, 1.666, 6.328], [8.14, 7.639, 10.708], [7.74, 6.901, 12.041], [9.533, 9.768, 7.877], [2.721, 4.145, 13.606], [4.379, 6.017, 6.114], [9.136, 9.273, 13.713], [1.183, 1.844, 6.953], [1.808, 1.206, 10.547], [8.793, 3.857, 11.501], [6.515, 10.114, 10.698], [5.341, 3.475, 5.856], [5.62, 9.981, 9.323], [6.021, 4.338, 14.103], [3.704, 10.429, 7.63], [3.813, 7.754, 8.083], [4.001, 8.175, 13.556], [9.794, 7.538, 10.557], [9.352, 4.511, 7.52], [2.787, 3.875, 6.217], [1.582, 3.868, 14.776], [4.206, 8.718, 5.737], [10.294, 8.219, 14.146], [10.434, 10.138, 9.142], [0.881, 4.213, 10.881], [7.658, 4.271, 13.922], [5.803, 9.278, 11.93], [7.197, 1.58, 5.577], [4.105, 7.634, 10.798], [2.242, 4.412, 9.941], [7.877, 9.239, 10.499], [8.646, 0.603, 7.57], [3.633, 1.989, 12.446], [1.56, 3.396, 7.164], [2.054, 3.38, 8.71], [3.065, 7.428, 9.551], [2.421, 5.942, 9.48], [0.533, 8.394, 11.221], [3.267, 1.024, 11.181], [1.763, 8.302, 10.127], [7.62, 7.162, 7.876], [9.89, 1.242, 5.334], [4.726, 0.668, 8.66], [4.293, 8.664, 12.075], [5.233, 4.416, 12.579], [8.622, 8.436, 7.873], [0.353, 0.572, 10.36], [7.368, 6.849, 9.451], [4.167, 1.496, 9.916], [5.414, 2.906, 14.564], [9.582, 4.357, 9.117], [0.354, 4.46, 6.885], [0.208, 9.986, 11.554], [4.675, 0.869, 5.4], [4.265, 4.461, 6.569], [9.932, 1.904, 10.364], [3.661, 10.243, 6.005], [3.433, 4.033, 10.967], [8.454, 5.859, 7.292], [0.76, 8.935, 15.272], [5.608, 1.663, 7.737], [6.754, 1.144, 11.041], [6.298, 7.531, 6.989], [2.546, 5.66, 19.126], [6.736, 2.061, 23.027], [7.761, 8.982, 19.137], [5.298, 2.06, 21.501], [8.958, 3.909, 15.453], [10.553, 5.555, 21.497], [6.41, 10.809, 21.214], [9.18, 5.554, 22.965], [3.884, 7.315, 21.021], [10.548, 2.059, 21.498], [10.2, 3.878, 17.162], [5.295, 9.061, 21.506], [3.882, 10.813, 21.018], [7.883, 10.808, 22.599], [9.142, 3.8, 21.013], [3.683, 7.362, 18.878], [7.886, 7.308, 22.599], [7.886, 3.805, 22.597], [2.206, 10.973, 17.513], [6.656, 9.237, 15.469], [3.924, 9.065, 22.979], [1.122, 5.589, 17.714], [7.722, 5.532, 19.168], [9.136, 7.31, 21.014], [3.754, 10.635, 18.857], [8.816, 10.834, 18.922], [1.484, 9.06, 23.026], [10.306, 5.448, 19.343], [2.633, 7.31, 22.603], [8.87, 3.838, 18.893], [6.419, 3.808, 21.206], [10.383, 2.047, 19.248], [7.531, 10.672, 17.418], [3.78, 3.958, 18.915], [1.169, 3.807, 21.206], [6.741, 5.556, 23.026], [0.871, 1.994, 17.401], [2.082, 3.389, 18.111], [5.093, 5.657, 19.388], [2.635, 3.807, 22.6], [7.833, 2.176, 19.019], [2.469, 9.016, 19.095], [1.162, 7.309, 21.213], [5.034, 9.04, 19.342], [1.16, 10.811, 21.212], [8.85, 7.304, 18.912], [2.631, 10.811, 22.603], [9.176, 9.06, 22.969], [5.768, 5.728, 14.943], [6.368, 9.011, 17.425], [3.926, 2.06, 22.975], [3.891, 3.806, 21.017], [6.302, 5.672, 17.645], [6.411, 7.31, 21.215], [1.489, 5.557, 23.026], [10.547, 9.06, 21.499], [5.302, 5.557, 21.502], [10.339, 7.236, 17.516], [4.75, 4.372, 17.237], [10.298, 9.063, 19.336], [9.132, 10.81, 21.012], [1.862, 5.07, 15.823], [7.561, 7.253, 17.245], [6.736, 9.059, 23.029], [4.568, 2.041, 19.196], [4.98, 7.279, 17.279], [1.484, 2.063, 23.027], [8.75, 2.036, 15.36], [0.995, 8.97, 17.663], [1.644, 2.375, 15.434], [3.93, 5.558, 22.971], [9.176, 2.054, 22.972], [8.748, 10.285, 15.639], [6.103, 2.111, 16.875], [9.512, 6.847, 14.533], [3.372, 10.03, 11.772], [2.336, 7.327, 17.227], [10.188, 10.693, 17.325], [9.599, 5.641, 12.664], [3.701, 6.474, 15.466], [7.182, 7.601, 14.157], [8.441, 1.557, 12.784], [4.724, 10.334, 17.146], [7.653, 4.248, 16.97], [6.126, 3.887, 9.933], [0.705, 7.762, 12.724], [10.59, 4.061, 14.143], [3.341, 10.546, 14.968]]}, "run_times": ["melt and quench of 2 cells with the learned potential PET-MAD, 64 runs (160 atoms): 1,966 to 6,242 s each on 4 vCPUs (AMD EPYC, Intel Xeon).", "r²SCAN relaxation, 128 runs (160 atoms): 118 to 1,112 s each on 16 vCPUs (AMD EPYC, Intel Xeon).", "HSE06 single point, 4 runs (160 atoms): 519 to 1,405 s each on 16 vCPUs (AMD EPYC, Intel Xeon)."]}